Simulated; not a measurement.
{"formula": "Mg30CoVO32", "space_group": "P4/mmm", "property": "effective masses", "method": {"name": "r²SCAN+U without spin–orbit coupling or phonons, as the bare bands' conductivity masses, averaged over each edge's carriers at 300 K", "program": "The DFT code and BoltzTraP2 26.3.1"}, "notes": ["A carrier's mass is the harmonic mean over directions.", "The distance to the next band is the least at one k-point, among the states within 0.1 eV of the edge.", "A density-of-states mass is that of one band with both spins which would hold as many carriers.", "The moments are held in their order, which a real crystal may have lost at 300 K. Another order, even of nearly the same energy, can halve or double a heavy mass.", "Values are capped at 50 mₑ. A heavier mass is only rough, and the interpolation's noise can make it far too light.", "The calculated cell is nearly 32 copies of a smaller one. That folds the bands, so the next band can be the same one, brought from another wavevector.", "These masses can depend strongly on the U, and with the same U two codes differed by a quarter in one of our tests. Real carriers in such a crystal may hop as small polarons, which are left out.", "The remaining notes are on the crystal's structure and ground state.", "In our tests on oxides, the gap in r²SCAN with a U missed measured ones by 0.5 eV on average, and was about as often too wide as too narrow.", "r²SCAN+U can choose the wrong magnetic order, or give one to a crystal that really has none."], "caution": "Some of these results are doubtful; see the notes after them.", "values": {"electron_mass_mₑ": 12, "electron_masses_by_direction_mₑ": {"in the ab plane": "over 50", "along c": 4.1}, "electron_density_of_states_mass_mₑ": 7.5, "effective_density_of_conduction_states_at_300_K_per_cm3": 5.1e+20, "distance_to_the_next_conduction_band_of_its_spin_eV": 1.05, "distance_to_the_conduction_bottom_of_the_other_spin_eV": 1.31, "hole_mass_mₑ": 28, "hole_masses_by_direction_mₑ": {"in the ab plane": "over 50", "along c": 9.7}, "hole_density_of_states_mass_mₑ": 12, "effective_density_of_valence_states_at_300_K_per_cm3": 1e+21, "distance_to_the_next_valence_band_of_its_spin_eV": 0.0, "distance_to_the_valence_top_of_the_other_spin_eV": 2.25}, "structure": {"cell": {"a": 8.424, "c": 8.42}, "sites": [["Mg", "1a", 0, 0, 0], ["Mg", "1b", 0, 0, 0.5], ["Mg", "2e", 0, 0.5, 0.5], ["Mg", "2f", 0, 0.5, 0], ["Mg", "4j", 0.2502, 0.2502, 0], ["Mg", "4k", 0.2496, 0.2496, 0.5], ["Mg", "8s", 0.25, 0, 0.2499], ["Mg", "8t", 0.2494, 0.5, 0.2493], ["Co", "1c", 0.5, 0.5, 0], ["V", "1d", 0.5, 0.5, 0.5], ["O", "2g", 0, 0, 0.25], ["O", "2h", 0.5, 0.5, 0.2479], ["O", "4i", 0, 0.5, 0.2499], ["O", "4l", 0.2496, 0, 0], ["O", "4m", 0.2495, 0, 0.5], ["O", "4n", 0.246, 0.5, 0], ["O", "4o", 0.2457, 0.5, 0.5], ["O", "8r", 0.2504, 0.2504, 0.25]], "relaxed_in": "r²SCAN+U (U = 2.3 eV on Co and 1 eV on V)", "starting_structure": "a calculated one from the Materials Project"}, "ground_state": {"method": "r²SCAN+U", "program": "dft", "energy_above_hull_meV_per_atom": 18, "magnetic_order": "ferrimagnetic"}, "notes_on_the_results": {"notes": ["Electrons: 2700 mₑ in the ab plane and 4.13 along c, with a harmonic mean of 12.4. Their density-of-states mass, that of one band with both spins which would hold as many carriers as all their valleys do, is 7.47 mₑ. At the edge's own wavevector, the next band of its spin lies 1.47 eV higher. Among the states within 0.1 eV of the edge, that vertical distance falls to about 1.05 eV. The other spin's edge lies about 1.31 eV higher.", "Holes: 450 mₑ in the ab plane and 9.66 along c, with a harmonic mean of 27.8. Their density-of-states mass, that of one band with both spins which would hold as many carriers as all their valleys do, is 11.8 mₑ. At the edge's own wavevector, the next band of its spin lies 0.07 eV lower. Among the states within 0.1 eV of the edge, that vertical distance falls to zero. The other spin's edge lies about 2.25 eV lower.", "The gap of these bands, 1.29 eV, is well under HSE06's, 2.46, but HSE06 can overstate the gaps of such compounds, so either may be the nearer.", "A check of the slopes at some points suggests that the interpolation makes the holes about 7% too light.", "The remaining notes are on the crystal's structure and ground state.", "The lowest calculated mixture of competing phases rests on the fitted energy of Co, with which that metal's compounds are usually off by 0.1 eV for each of its atoms, and seldom by over 0.3. Alloys and other metal-rich compounds of Co are left out in r²SCAN+U, and one of them might lower the mixture."], "on_the_method": {"known_error": "We have no test on magnets or on bands as narrow as its electrons' and holes', whose masses depend strongly on the functional and the U, and whose real carriers often hop as small polarons."}}, "run_times": {"this_property": ["r²SCAN+U single point with band energies, 6 runs (64 atoms, 96 k-points, spin-polarised): from 88 s (bands at 32 k-points) to 4.6 min (bands at 218 k-points) on 16 vCPUs, summing to 18 min.", "BoltzTraP2, band interpolation and Boltzmann transport (64 atoms, 4 bands, 210 irreducible k-points): 3 s on 4 vCPUs (Intel Xeon).", "Together these used 4.9 vCPU-hours."]}}